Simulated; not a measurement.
{"formula": "Cu6Zn8Al", "space_group": "R-3", "property": "Bader charges", "method": {"name": "r²SCAN, with Bader's analysis of the density", "program": "our DFT code", "known_error": "In our tests on over 100 crystals, our DFT code's and VASP's mean charges of an element differed by 0.01 e in the median, and by about 0.3 e at most, in perchlorates, where our DFT code's match a calculation with all the electrons."}, "notes": ["A Bader charge is not an oxidation state: in a salt it's usually smaller, and in an alloy it also counts how the atoms share the space.", "Our own script averages the atoms' charges, and gives any maximum of the density on a bond between two like atoms of a non-metal or metalloid to those atoms.", "Electrons between the atoms, as in an electride, count as an atom's unless the density has a maximum there."], "values": {"mean_charges_e": {"Cu": -0.51, "Zn": 0.19, "Al": 1.56}, "mean_basin_volumes_Å3": {"Cu": 14.4, "Zn": 14.6, "Al": 8.7}}, "structure": {"cell": {"a": 7.037, "c": 14.854}, "sites": [["Cu", "18f", 0, 0.3319, 0.3789], ["Zn", "6c", 0, 0, 0.3306], ["Zn", "18f", 0.0006, 0.6656, 0.7886], ["Al", "3a", 0, 0, 0]], "relaxed_in": "r²SCAN", "starting_structure": "a calculated one from the Alexandria database"}, "ground_state": {"method": "r²SCAN", "program": "our DFT code", "energy_above_hull_meV_per_atom": 75, "magnetic_order": "none"}, "run_times": {"this_property": ["Our DFT code, r²SCAN single point with Bader charges (15 atoms, 484 k-points): 37 s on 16 vCPUs (Intel Xeon)."]}}